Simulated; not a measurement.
{"material": "amorphous Zr₀.₆La₀.₄O₁.₈ on 4H-SiC", "family": "amorphous insulators on GaN and silicon carbide", "design": {"channel": "4H-SiC", "host": "Zr", "guest": "La", "share": 0.4, "nitrogen": 0}, "what": "one cell of amorphous Zr₀.₆La₀.₄O₁.₈", "formula": "La14Zr21O63", "method": "Quenched from the melt with the learned potential PET-MAD, which also gave the vibrations, and relaxed with its cell in r²SCAN (our DFT code). The gap with vibrations is from one snapshot, so its difference from the gap at rest is noisy. A gap is at Γ. It passes over one filled level for every 20 anions, and up to as many empty ones that are spread over fewer than ten atoms. The optical permittivity is from r²SCAN in VASP.", "check_against_measurements": {"summary": "Barriers for holes were compared with 18 photoemission values from three groups, mostly of simple oxides on GaN. A change of insulator within one group's values was 0.63 eV off, against 1.03 eV for predicting no change, but among the metal oxides alone it was hardly better than predicting no change. Barriers for electrons failed the same check (1.6 eV off, no better than no change), and oxynitrides, the interface's own dipole and the other properties are unchecked.", "properties": {"barrier for holes": {"bar": "missed, with an error in a change of 0.63 eV, where 0.5 was allowed and predicting no change gives 1.03", "least_change_taken_as_resolved": "0.65 eV"}}, "failed": {"barrier for electrons": "an error in a change of 1.63 eV, against a bar of 0.50 and 1.60 for predicting no change"}}, "known_limit": "Against 12 measured cases on GaN and SiC, ten of this method's conduction edges were within about 0.8 eV, as often high as low. MgO's was about 3 eV too low, and that of an oxide of Al and Ti 1.5 eV too high. So a change in the barrier for electrons between insulators was no better than predicting none.", "caveats": ["By our own rule, a cell is partly crystallised if its cations' strongest Bragg peak is over half a perfect crystal's. Glassy ones have 0.15 to 0.4 of it, and some lie between.", "The hybrid's gaps of these glasses can miss those of real films by about 2 eV either way. Silica's is 9.9 eV against a measured 8.9 (Afanas'ev and Stesmans, 2000), and MgO's barriers on GaN are 2.3 eV for holes and 0.1 for electrons, against a measured 1.2 and 2.8 (Supardan and colleagues, 2019)."], "quench_ps": 14.1, "partly_crystallised": false, "density_g_cm3": 5.892, "optical_permittivity_zz": 4.517, "gap_ev": {"r2scan": 4.251, "hse06": 5.342, "dielectric_dependent_pbe0": 5.836, "dielectric_dependent_pbe0_with_vibrations": 5.59}, "cations": {"La": {"anions_around": 7.714, "median_bond_angstrom": 2.514}, "Zr": {"anions_around": 6.238, "median_bond_angstrom": 2.123}}, "largest_force_left_ev_angstrom": 0.031, "structure_from_learned_potential": {"lattice_angstrom": [[11.135, 0.0, 0.0], [0.0, 11.135, 0.0], [0.0, 0.0, 11.135]], "sites_fractional": [["O", 0.0227, 0.6329, 0.2312], ["La", 0.2363, 0.6138, 0.1449], ["La", 0.1783, 0.1122, 0.2528], ["O", 0.4281, 0.7944, 0.6033], ["Zr", 0.7077, 0.9005, 0.371], ["Zr", 0.3455, 0.3895, 0.3663], ["O", 0.2281, 0.7271, 0.9567], ["O", 0.3488, 0.4709, 0.0226], ["Zr", 0.5191, 0.4211, 0.6332], ["O", 0.3758, 0.393, 0.7788], ["O", 0.8409, 0.5346, 0.9812], ["O", 0.1662, 0.5606, 0.759], ["O", 0.2035, 0.1981, 0.7224], ["O", 0.0548, 0.0253, 0.6877], ["Zr", 0.6685, 0.3847, 0.3096], ["Zr", 0.5194, 0.3923, 0.9424], ["O", 0.1148, 0.443, 0.1057], ["O", 0.7903, 0.2996, 0.4275], ["O", 0.3507, 0.0395, 0.5872], ["La", 0.7253, 0.5942, 0.806], ["O", 0.8532, 0.4648, 0.215], ["Zr", 0.1013, 0.101, 0.8671], ["O", 0.512, 0.276, 0.3381], ["O", 0.4247, 0.8429, 0.8775], ["O", 0.5451, 0.5756, 0.9453], ["O", 0.842, 0.2542, 0.7126], ["O", 0.916, 0.1266, 0.9287], ["O", 0.6577, 0.788, 0.8427], ["O", 0.6918, 0.7787, 0.5176], ["Zr", 0.0279, 0.4401, 0.2734], ["O", 0.9026, 0.7625, 0.7201], ["Zr", 0.1454, 0.1438, 0.5566], ["O", 0.2709, 0.2284, 0.4463], ["Zr", 0.2458, 0.3192, 0.0455], ["O", 0.9947, 0.7478, 0.4965], ["O", 0.4396, 0.9628, 0.0839], ["O", 0.9814, 0.0258, 0.2346], ["Zr", 0.1908, 0.3833, 0.7596], ["La", 0.0352, 0.835, 0.3165], ["O", 0.5487, 0.8188, 0.3164], ["O", 0.4222, 0.5355, 0.2762], ["Zr", 0.2757, 0.8747, 0.5491], ["La", 0.8796, 0.9583, 0.061], ["O", 0.8326, 0.5018, 0.6368], ["Zr", 0.9029, 0.3465, 0.5721], ["Zr", 0.7598, 0.1382, 0.8157], ["O", 0.3827, 0.0382, 0.316], ["La", 0.137, 0.585, 0.539], ["O", 0.2693, 0.023, 0.8548], ["O", 0.4259, 0.7316, 0.1169], ["Zr", 0.8682, 0.1496, 0.3281], ["Zr", 0.3908, 0.8726, 0.2465], ["O", 0.6681, 0.5742, 0.2805], ["O", 0.1792, 0.1374, 0.0449], ["O", 0.6153, 0.3946, 0.7864], ["O", 0.9942, 0.2616, 0.2384], ["Zr", 0.4608, 0.1301, 0.459], ["La", 0.0393, 0.7218, 0.8622], ["O", 0.1935, 0.4899, 0.3471], ["Zr", 0.2741, 0.9021, 0.9857], ["O", 0.4864, 0.2466, 0.5946], ["O", 0.6748, 0.7193, 0.0904], ["Zr", 0.5451, 0.5893, 0.1392], ["O", 0.7517, 0.2468, 0.2071], ["La", 0.5805, 0.1423, 0.1187], ["O", 0.0875, 0.3713, 0.6135], ["Zr", 0.9326, 0.9084, 0.6171], ["La", 0.4997, 0.6579, 0.4557], ["O", 0.4183, 0.2417, 0.9836], ["La", 0.8161, 0.622, 0.465], ["La", 0.3696, 0.664, 0.7888], ["La", 0.6041, 0.8984, 0.6748], ["O", 0.1906, 0.775, 0.6646], ["O", 0.686, 0.2456, 0.9596], ["O", 0.3588, 0.4847, 0.5317], ["O", 0.9296, 0.7612, 0.0415], ["La", 0.8695, 0.3328, 0.0404], ["O", 0.6776, 0.9876, 0.0019], ["O", 0.1465, 0.9855, 0.4557], ["Zr", 0.5719, 0.8393, 0.991], ["O", 0.1134, 0.3104, 0.9024], ["O", 0.2176, 0.8824, 0.1705], ["O", 0.8267, 0.777, 0.2865], ["O", 0.5413, 0.5997, 0.6753], ["La", 0.4082, 0.1535, 0.7769], ["O", 0.8034, 0.9886, 0.7122], ["O", 0.0777, 0.9308, 0.9386], ["O", 0.6116, 0.4627, 0.4776], ["O", 0.5946, 0.0813, 0.7735], ["O", 0.2949, 0.7747, 0.3901], ["O", 0.9934, 0.1925, 0.4754], ["O", 0.9721, 0.4813, 0.4435], ["Zr", 0.841, 0.6412, 0.1431], ["O", 0.5874, 0.4071, 0.1211], ["O", 0.2816, 0.2941, 0.2172], ["O", 0.5987, 0.0193, 0.4756], ["O", 0.8641, 0.9735, 0.4523], ["O", 0.7369, 0.028, 0.2458]]}, "structure_after_r2scan": {"lattice_angstrom": [[10.905, -0.107, 0.339], [-0.107, 11.237, -0.103], [0.339, -0.103, 11.209]], "sites_fractional": [["O", 0.0217, 0.6284, 0.2385], ["La", 0.2372, 0.6144, 0.1487], ["La", 0.1835, 0.1161, 0.2501], ["O", 0.3995, 0.7887, 0.6137], ["Zr", 0.708, 0.8983, 0.3801], ["Zr", 0.3484, 0.389, 0.362], ["O", 0.2268, 0.7294, 0.9655], ["O", 0.3469, 0.4787, 0.0065], ["Zr", 0.5237, 0.4284, 0.6274], ["O", 0.3626, 0.4001, 0.7578], ["O", 0.8596, 0.54, 0.9792], ["O", 0.17, 0.5694, 0.7581], ["O", 0.2003, 0.2057, 0.7196], ["O", 0.0509, 0.0336, 0.689], ["Zr", 0.6752, 0.3891, 0.3004], ["Zr", 0.5471, 0.3812, 0.9526], ["O", 0.1141, 0.4437, 0.1071], ["O", 0.7808, 0.2955, 0.4259], ["O", 0.3413, 0.0474, 0.5811], ["La", 0.7369, 0.5965, 0.806], ["O", 0.8561, 0.4593, 0.2139], ["Zr", 0.1056, 0.0994, 0.8623], ["O", 0.5154, 0.2767, 0.3295], ["O", 0.4303, 0.8368, 0.881], ["O", 0.5636, 0.5663, 0.953], ["O", 0.8406, 0.2397, 0.7144], ["O", 0.9206, 0.1233, 0.9333], ["O", 0.6592, 0.7846, 0.8408], ["O", 0.6705, 0.771, 0.516], ["Zr", 0.0275, 0.4377, 0.2784], ["O", 0.8943, 0.7379, 0.723], ["Zr", 0.1377, 0.1449, 0.5568], ["O", 0.2717, 0.2298, 0.4406], ["Zr", 0.2457, 0.3219, 0.0403], ["O", 0.9874, 0.7343, 0.4922], ["O", 0.4445, 0.9642, 0.0804], ["O", 0.9837, 0.0273, 0.2385], ["Zr", 0.178, 0.388, 0.7572], ["La", 0.0334, 0.8378, 0.3195], ["O", 0.5461, 0.8185, 0.3138], ["O", 0.4225, 0.5425, 0.2712], ["Zr", 0.2628, 0.882, 0.5563], ["La", 0.8848, 0.956, 0.0695], ["O", 0.799, 0.4859, 0.6302], ["Zr", 0.8877, 0.3383, 0.5726], ["Zr", 0.7631, 0.1181, 0.8219], ["O", 0.3989, 0.0457, 0.3027], ["La", 0.1286, 0.5854, 0.5403], ["O", 0.2814, 0.0258, 0.8473], ["O", 0.4345, 0.7343, 0.1135], ["Zr", 0.8662, 0.1566, 0.3227], ["Zr", 0.3916, 0.8756, 0.2466], ["O", 0.68, 0.582, 0.2703], ["O", 0.1849, 0.1411, 0.0399], ["O", 0.6036, 0.3842, 0.7805], ["O", 0.0007, 0.2612, 0.2349], ["Zr", 0.4637, 0.1317, 0.4554], ["La", 0.0435, 0.7244, 0.8645], ["O", 0.1927, 0.4899, 0.3487], ["Zr", 0.2795, 0.9082, 0.9813], ["O", 0.4976, 0.2524, 0.5826], ["O", 0.6877, 0.7291, 0.0843], ["Zr", 0.5563, 0.597, 0.1414], ["O", 0.7593, 0.2446, 0.1997], ["La", 0.5804, 0.1403, 0.1268], ["O", 0.0712, 0.3776, 0.6198], ["Zr", 0.9437, 0.8873, 0.6239], ["La", 0.4834, 0.6634, 0.4574], ["O", 0.4221, 0.248, 0.9772], ["La", 0.8063, 0.6186, 0.4652], ["La", 0.3814, 0.6303, 0.8323], ["La", 0.5869, 0.8881, 0.6839], ["O", 0.1314, 0.8079, 0.6588], ["O", 0.6907, 0.2529, 0.9598], ["O", 0.3597, 0.4837, 0.522], ["O", 0.9494, 0.7646, 0.0563], ["La", 0.8894, 0.3337, 0.032], ["O", 0.6886, 0.9939, 0.9984], ["O", 0.1422, 0.9883, 0.4548], ["Zr", 0.5788, 0.8425, 0.9925], ["O", 0.1054, 0.3135, 0.9076], ["O", 0.2198, 0.8885, 0.1717], ["O", 0.826, 0.7796, 0.2853], ["O", 0.5409, 0.6009, 0.6814], ["La", 0.4143, 0.1725, 0.7667], ["O", 0.8064, 0.9691, 0.7236], ["O", 0.083, 0.9313, 0.9334], ["O", 0.61, 0.4741, 0.4626], ["O", 0.5907, 0.0744, 0.7815], ["O", 0.2878, 0.7834, 0.3933], ["O", 0.9898, 0.1937, 0.4704], ["O", 0.9647, 0.4771, 0.4488], ["Zr", 0.8499, 0.6396, 0.1459], ["O", 0.5961, 0.4111, 0.1285], ["O", 0.2846, 0.3021, 0.209], ["O", 0.5915, 0.0146, 0.4852], ["O", 0.866, 0.9467, 0.4672], ["O", 0.7345, 0.0298, 0.2566]]}, "run_times": ["r²SCAN and HSE06 on the channel's crystal in our DFT code (8 atoms): 8 s on 16 vCPUs (Intel Xeon).", "melt, quench and vibrations of the glass with PET-MAD, 6 runs (98 atoms): 708 to 824 s each on 4 vCPUs (Intel Xeon).", "r²SCAN relaxation of the glass in our DFT code, 6 runs (98 atoms): 171 to 575 s each on 16 vCPUs (AMD EPYC, Intel Xeon).", "levels of the glass in our DFT code, once with HSE06 and twice with dielectric-dependent PBE0, 6 runs (98 atoms): 228 to 655 s each on 16 vCPUs (AMD EPYC, Intel Xeon).", "melt and quench of the insulator on the channel with PET-MAD, 10 runs (264 atoms): 889 to 1,684 s each on 16 vCPUs (AMD EPYC, Intel Xeon).", "r²SCAN relaxation of the stack in our DFT code, 10 runs (360 atoms): 170 to 428 s each on 16 vCPUs (AMD EPYC, Intel Xeon)."]}